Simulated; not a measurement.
{"formula": "Sr4PdIn3", "space_group": "Pmm2", "property": "electric field gradients and quadrupole couplings", "method": {"name": "r²SCAN", "program": "our DFT code", "known_error": "In our tests on 74 crystals, 83 quadrupole couplings of various elements lay typically 10% from the measured ones, and within 25% four times in five, though small ones can be far off."}, "notes": ["The gradients are for atoms at rest. Vzz is the tensor's principal value of largest size. A coupling is the size of eQVzz/h, for the isotope's tabulated quadrupole moment Q (Stone, IAEA, INDC(NDS)-0833, 2021). A site's number counts its element's sites in the structure's order.", "Spin–orbit coupling is left out, which can move the gradients at and beside In. In our tests it moved some heavy elements' by next to nothing, and Bi's in Bi₂Se₃ by over half.", "The gradient at Pd is what is left of large parts that cancel. In our repeats of gradients over 0.3 × 10²¹ V/m² that passed our other checks, our DFT code's and VASP's sizes differed by over a quarter at 3 of 36 sites of Pd and 12 of 55 of Pt."], "caution": "Some of these results are doubtful; see the notes after them.", "values": {"sites": {"Sr1": {"Vzz_1e21_V_per_m2": -2.35, "asymmetry": 0.53, "isotope": "87Sr", "quadrupole_coupling_size_MHz": 17.3, "highest_NQR_line_MHz": 2.82}, "Sr2": {"Vzz_1e21_V_per_m2": -1.57, "asymmetry": 0.54, "isotope": "87Sr", "quadrupole_coupling_size_MHz": 11.6, "highest_NQR_line_MHz": 1.88}, "Sr3": {"Vzz_1e21_V_per_m2": -0.64, "asymmetry": 0.12, "isotope": "87Sr", "quadrupole_coupling_size_MHz": 4.74, "highest_NQR_line_MHz": 0.789}, "Sr4": {"Vzz_1e21_V_per_m2": 4.99, "asymmetry": 0.14, "isotope": "87Sr", "quadrupole_coupling_size_MHz": 36.8, "highest_NQR_line_MHz": 6.12}, "Pd": {"Vzz_1e21_V_per_m2": -8.69, "asymmetry": 0.4, "isotope": "105Pd", "quadrupole_coupling_size_MHz": 139, "highest_NQR_line_MHz": 40.4}, "In1": {"Vzz_1e21_V_per_m2": 8.17, "asymmetry": 0.14, "Vzz_axis": "along a", "isotope": "115In", "quadrupole_coupling_size_MHz": 153, "highest_NQR_line_MHz": 25.4}, "In2": {"Vzz_1e21_V_per_m2": 9.65, "asymmetry": 0.15, "Vzz_axis": "along a", "isotope": "115In", "quadrupole_coupling_size_MHz": 180, "highest_NQR_line_MHz": 30.0}, "In3": {"Vzz_1e21_V_per_m2": 9.8, "asymmetry": 0.24, "Vzz_axis": "along a", "isotope": "115In", "quadrupole_coupling_size_MHz": 183, "highest_NQR_line_MHz": 30.4}}}, "structure": {"cell": {"a": 4.611, "b": 4.83, "c": 12.228}, "sites": [["Sr", "1a", 0, 0, 0], ["Sr", "1b", 0, 0.5, 0.3012], ["Sr", "1c", 0.5, 0, 0.5234], ["Sr", "1d", 0.5, 0.5, 0.795], ["Pd", "1a", 0, 0, 0.708], ["In", "1b", 0, 0.5, 0.5986], ["In", "1c", 0.5, 0, 0.2262], ["In", "1d", 0.5, 0.5, 0.0793]], "relaxed_in": "r²SCAN", "starting_structure": "a calculated one from the Alexandria database"}, "ground_state": {"method": "r²SCAN", "program": "our DFT code", "energy_above_hull_meV_per_atom": 35, "magnetic_order": "none"}, "notes_on_the_results": {"notes": ["By Löwdin's projections, In1's p orbital along the axis of Vzz holds 0.77 electrons, and the two across it 0.83 each on average; In2's p orbital along the axis of Vzz holds 0.74 electrons, and the two across it 0.80 each on average; In3's p orbital along the axis of Vzz holds 0.75 electrons, and the two across it 0.81 each on average. These counts move charge from anions to cations, so they compare only between sites with like neighbours, and to about 0.03 electron. In our tests an imbalance of under 0.2 electron followed the gradient poorly.", "At Sr1, Sr2, Sr3, Sr4 and Pd, a coarser mesh of k-points may change the gradient by up to a quarter, or by 0.04 × 10²¹ V/m² where it is small."]}, "run_times": {"this_property": ["Our DFT code, r²SCAN single point with electric field gradients, 2 runs (8 atoms): 22 s (704 k-points) and 35 s (1,430 k-points) on 16 vCPUs (AMD EPYC).", "Our DFT code, r²SCAN single point (8 atoms, 336 k-points): 49 s on 4 vCPUs (AMD EPYC).", "Together these used 18 vCPU-minutes."]}}